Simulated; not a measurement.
{"formula": "AgNO3", "space_group": "Pbca", "property": "elastic stiffness", "method": {"name": "r²SCAN, from the stresses under strains of about 1% with the atoms relaxed, at 0 K", "program": "dft", "known_error": "In our tests of r²SCAN on semiconductors and insulators without moments, the bulk modulus was typically 6% from the measured one (167 crystals), and the shear modulus 4%, mostly too high (57)."}, "notes": ["The constants are the independent ones, in Voigt's notation, with x along a and y in the plane of a and b.", "The first three moduli are a polycrystal's, as Hill's means of Reuss's and Voigt's bounds, and they give the sound speeds and the Debye temperature. The hydrostatic bulk modulus is a single crystal's, in the limit of zero pressure. The minimum conductivity is Cahill's estimate of what vibrations alone would carry in the same solid fully disordered, at high temperature, and isn't the crystal's.", "An elastically stable crystal can still have unstable vibrations.", "The remaining notes are on the crystal's structure and ground state.", "r²SCAN puts Cu's and Ag's filled d levels too high, so such a compound's gap is typically 0.8 to 1.5 eV too narrow, and can close."], "values": {"bulk_modulus_GPa": 34.9, "shear_modulus_GPa": 8.7, "young_modulus_GPa": 24.0, "poisson_ratio": 0.39, "elastically_stable": true, "elastic_constants_GPa": {"C11": 32.7, "C12": 27.7, "C13": 32.1, "C22": 49.2, "C23": 37.2, "C33": 66.6, "C44": 7.3, "C55": 7.6, "C66": 13.9}, "density_g_per_cm3": 4.44, "hydrostatic_bulk_modulus_GPa": 31.7, "bulk_modulus_bounds_GPa": [31.7, 38.1], "shear_modulus_bounds_GPa": [8.1, 9.2], "universal_anisotropy_index": 0.84, "bulk_over_shear_modulus": 4.02, "young_moduli_along_x_y_z_GPa": [13.9, 22.9, 31.2], "linear_compressibilities_along_x_y_z_per_TPa": [26.4, 6.45, -1.32], "longitudinal_sound_speed_km_per_s": 3.24, "transverse_sound_speed_km_per_s": 1.4, "mean_sound_speed_km_per_s": 1.58, "debye_temperature_K": 201, "minimum_lattice_thermal_conductivity_W_per_m_K": 0.62}, "measured": ["Measured: bulk modulus 28.8 GPa.", "Measured: density 4.352 g/cm³ (292 K).", "Measured: density 4.4 g/cm³ (298 K).", "Measured: density 4.35 g/cm³ (orthorhombic)."], "structure": {"cell": {"a": 6.945, "b": 7.258, "c": 10.09}, "sites": [["Ag", "8c", 0.1113, 0.0253, 0.1199], ["N", "8c", 0.1251, 0.133, 0.4033], ["O", "8c", 0.0055, 0.2101, 0.3292], ["O", "8c", 0.1324, 0.1702, 0.5252], ["O", "8c", 0.2379, 0.0153, 0.356]], "relaxed_in": "r²SCAN", "starting_structure": "a measured one from the Crystallography Open Database"}, "ground_state": {"method": "r²SCAN", "program": "dft", "energy_above_hull_meV_per_atom": 0, "magnetic_order": "none"}, "run_times": {"this_property": ["r²SCAN relaxation in a fixed cell for the elastic constants, 7 runs (40 atoms, 36 k-points): from 23 s (4 steps) to 37 s (7 steps) on 16 vCPUs (AMD EPYC), summing to 3.6 min."]}}